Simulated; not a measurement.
{"formula": "SrCd2Sb2", "space_group": "P-3m1", "property": "an insulator's band gap by Slater's half-occupation idea, a semilocal stand-in for GW", "method": {"name": "the DFT-1/2 method, starting from the crystal as relaxed in r²SCAN+rVV10", "program": "VASP 6.6.1; Quantum ESPRESSO 7.5 for the free atoms' tabulated potentials", "run_in": "PBEsol-1/2", "in_general": "Ferreira, Marques and Teles's method (2008) adds to PBEsol the change in an atom's potential on losing half an electron, cut off to give the widest gap. It is self-consistent, without spin–orbit coupling. Quantum ESPRESSO's atomic code gives that change in the potential, and VASP the levels. Our own scripts trim the change, add it to the PAW data, choose the shells and radii, and find the band edges.", "caveats": ["Its base functional and its rule for d shells were kept here partly because the alternatives overshot measured gaps further, and this crystal may have been among those compared."]}, "caution": "Some of these results are doubtful; see the notes after them.", "values": {"band_gap_in_PBEsol-1/2_in_eV": 0.97, "excess_of_the_least_direct_gap_over_the_band_gap_in_PBEsol-1/2_in_eV": 0}, "structure": {"cell": {"a": 4.723, "c": 7.816}, "sites": [["Sr", "1a", 0, 0, 0], ["Cd", "2d", "1/3", "2/3", 0.3691], ["Sb", "2d", "1/3", "2/3", 0.7496]], "relaxed_in": "r²SCAN+rVV10", "starting_structure": "a measured one from the Crystallography Open Database"}, "notes_on_the_results": {"notes": ["Band gap in PBEsol-1/2, by VASP, on the structure that r²SCAN+rVV10 gave: 0.97 eV, direct, at Γ.", "In plain PBEsol, the valence top's projection on the atoms' orbitals is 79% Sb p and 10% Cd d. Half an electron was taken from Sb 5p.", "The radius was scanned on a coarser k-mesh, where plain PBEsol gives no gap. With Sb 5p's potential cut off at 1.91, 2.23 and 2.61 Å, the gap is 0.82, 0.97 and 0.78 eV, so 2.21 Å was taken, at the peak of a curve through those.", "With the correction, Cd 4d holds 11% of the top on that mesh, short of the quarter from which a shell is corrected. Correcting it too would give 1.26 eV there, in place of 0.97. That threshold is only a convention, and a like crystal may fall on its other side.", "With the correction, the projection is 80% Sb p and 12% Cd d at the valence top, and 70% Cd s and 17% Sb s at the conduction bottom.", "Band gap in r²SCAN+rVV10 itself, by our DFT code in the ground state: 0.38 eV, indirect, from Γ to a point near k = (0, 0, 0.18). Here k is in the reciprocal axes of the conventional cell."]}, "run_times": {"this_calculation": ["VASP, PBEsol-1/2 ground state and band-edge search, with the coarser runs that choose the correction (5 atoms, 144 k-points): 25 min on 16 vCPUs (AMD EPYC)."]}}